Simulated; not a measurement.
{"formula": "Y2Pd2In", "space_group": "P4/mbm", "property": "optical response and colour of a metal", "method": {"name": "r²SCAN", "program": "dft", "known_error": "In our tests on 21 metals, its reflectance near 633 nm missed the measured one by 4 percentage points in the median, but by 19 to 28 in copper, TiN and AuAl₂, and in an earlier test by 38 in VN."}, "notes": ["The spectrum is that of independent particles, without local fields or spin–orbit coupling. The free electrons' damping isn't calculated, but taken as 0.1 eV. The transitions between bands are smeared by 0.1 eV, and their lifetimes, which would smooth peaks and dips, are left out.", "A reflectance is a flat surface's at normal incidence, and the colour is that of its mirror reflection in daylight. They and ε are means over polarisations. The film is free-standing and has that mean ε, and the sunlight is AM1.5G. The sphere is far smaller than the wavelength, and a value for a range is a mean over photon energy.", "The lowest plasmon is taken as the first energy at which ε₁ rises through zero with an ε₂ under 2, or under 5 if that zero is sharp. The strongest peak of energy loss can lie far higher. Over 8 eV ε₁ often grazes zero, so the plasmon can be many eV wide, and another zero could have counted. Its energy hasn't been tested against measurement."], "caution": "The crystal's structure or ground state is in some doubt; see the notes after the results.", "values": {"unscreened_plasma_energy_of_free_electrons_eV": 3.66, "least_unscreened_plasma_energy_over_polarisations_eV": 3.25, "polarisation_of_plasmon_and_onset": "along c", "lowest_plasmon_eV": 12.39, "interband_onset_eV": null, "reflectance_percent": {"450 nm": 49, "550 nm": 48, "633 nm": 52, "650 nm": 52}, "permittivity_at_633_nm": {"ε1": -2.3, "ε2": 14}, "interband_ε2": {"0.5 eV": 81, "0.75 eV": 63, "1 eV": 33, "1.25 eV": 22, "1.5 eV": 15, "2 eV": 14, "3 eV": 11, "5 eV": 5.3}, "plasmonic_quality_−ε1/ε2_at_633_nm": 0.16, "colour_CIELAB": {"L*": 75, "a*": 2, "b*": 0, "C*": 2}, "sunlight_absorbed_by_an_opaque_piece_percent": 41, "daylight_through_a_10_nm_film_percent": 32, "width_of_hyperbolic_range_eV": 0.0, "absorption_of_a_small_sphere_in_water_um2_per_um3": {"400 to 700 nm": 20, "700 to 1350 nm": 6.7}, "mean_interband_ε2_from_800_to_2500_nm": 40}, "structure": {"cell": {"a": 7.709, "c": 3.701}, "sites": [["Y", "4g", 0.1746, 0.6746, 0], ["Pd", "4h", 0.3726, 0.8726, 0.5], ["In", "2b", 0, 0, 0.5]], "relaxed_in": "r²SCAN", "starting_structure": "a calculated one from the Materials Project"}, "ground_state": {"method": "r²SCAN", "program": "dft", "energy_above_hull_meV_per_atom": 0, "magnetic_order": "none"}, "notes_on_the_results": {"notes": ["The free electrons' plasma energy is 3.66 eV (3.3 across c and 4.4 along c). The plasmon is given for light polarised along c, where the crystal conducts best. That polarisation's ε₁ first rises through zero at 2.11 eV, but with an ε₂ of 9.3 that is too damped to count as a plasmon. The lowest zero that is sharp, or has little loss, is the plasmon at 12.39 eV.", "For light polarised along c, the ε₂ of the transitions between bands is already over 1 at 0.3 eV, the lowest energy that is looked at, so no onset is given. A clear window, in which it stays under 1 just above the plasmon, is looked for only where the plasmon lies under 5 eV.", "At 633 nm, depending on the polarisation, it reflects 53% across c and 50% along c, a contrast of 3 points.", "The absorption of a small sphere of it in water has no strong, clear peak between 0.5 and 5 eV, but rises to 89 μm² per μm³ by 5 eV. The sphere's plasmon needs ε₁ near −3.5 and a small ε₂.", "From 2.11 eV to 2.77 eV, ε₁ is negative for one polarisation and positive for another, and that is the widest of several such stretches. But to count as hyperbolic it has to be larger in size than ε₂ in both, and no such range is 0.05 eV wide. Within that stretch it comes nearest at 2.62 eV, where ε is −2.4 + 13i across c and 2.9 + 16i along c.", "The remaining notes are on the crystal's structure and ground state.", "Learned potentials relaxed some other structures of this formula and put them higher, and DFT didn't calculate them, so one may still be lower."]}, "run_times": {"this_property": ["r²SCAN single point with independent-particle optics (10 atoms, 256 k-points, 103 empty bands): 33 min on 4 vCPUs (Intel Xeon)."]}}